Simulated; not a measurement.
{"property": "adsorption energy", "adsorbate": "BMe3", "adsorbate_name": "trimethylborane", "adsorbate_formula": "C3H9B", "surface": "bare α-Al₂O₃(0001)", "series": ["Adsorption of compounds of B on bare α-Al₂O₃(0001), changing the ligands", "Adsorption of the compounds MMe3 on bare α-Al₂O₃(0001), changing the central atom M", "Adsorption of BMe3 on bare oxides, changing the oxide", "Adsorption of BMe3 on α-Al₂O₃(0001), changing how the surface is ended"], "definition": "The energy of the slab with one adsorbate, less those of the relaxed clean slab and the free adsorbate, so that a negative one means binding. It has no zero-point, thermal or spin–orbit term.", "method": "Plane-wave PAW DFT, with a dipole correction and Gaussian smearing of 0.01 eV, extrapolated to none. r²SCAN+rVV10 relaxed the slabs at a cutoff of 570 eV with the Γ point. rev-vdW-DF2, RPBE-D3, HSE06-D3 and ωB97M-V are self-consistent single points on those structures, at 510 eV (570 for ωB97M-V). D3 is the dftd3 library's, with zero damping for RPBE and Becke–Johnson damping for HSE06. The free adsorbate is in a box, at Γ, relaxed from a conformer that the learned potential OrbMol chose. The DFT code's cutoffs are the middle of a smooth edge, and its single points have its search for lower electronic states. The slab's runs have no spin, and that with the adsorbate was tested for a magnetic state.", "slab": "The slab was cut from the bulk crystal, with 4 Al–O₃–Al layers, of which the lowest is held. Its back is bare and relaxed. Its cell has 56 Al and 84 O, and one adsorbate on one side, which is 0.73 per nm².", "search": "The learned potential PET-MAD with D3 and another learned potential proposed poses from 240 starts and 48 further moves. DFT took a few steps in 10 trials, and went on to relax 4. The search was for the whole molecule, and didn't look for its reactions, whose products may lie much lower. Starts were put in contact, so a barrier may lie between the gas and a structure here.", "known_errors": "Against 25 measured energies of small molecules on bare MgO, TiO₂ and ZnO, r²SCAN+rVV10 passed our check. It missed them by 0.12 eV on average (20% of their mean), always binding too strongly, and changes between like cases by 0.08 eV (23%). The other methods' errors in the energies were 9% in rev-vdW-DF2, 17% in RPBE-D3, 24% in HSE06-D3 and 19% in ωB97M-V. None of those adsorbates had B, so this case counts as unchecked. In 76 adsorptions of molecules on silicon and, less often, its oxide and nitride, mostly weak ones, the mean differences from our values corrected to CCSD(T) were 8% (0.05 eV) for r²SCAN+rVV10, 10% for rev-vdW-DF2, 12% for ωB97M-V, 15% for RPBE-D3 and 17% for HSE06-D3. In 70 random cases, two searches that were at least as thorough as this one differed by over 0.05 eV in five (by up to 1.2 eV, or about 50%), and in a sixth only one of them found a minimum with the molecule whole. So a lower structure is missed in a few per cent or more. In 25 cases, 1.3 to 2 times the area moved the energy by 0.02 eV on average (1%), and 0.19 at most. In 27 cases on nine crystalline faces, a slab half as thick again moved it by 0.01 eV on average (1%) and 0.08 at most, but on rutile TiO₂(110) the thickness moved it by up to 0.3 eV (12%).", "adsorption_energy_eV": {"r²SCAN+rVV10": -0.92, "rev-vdW-DF2": -0.78, "RPBE-D3": -0.75, "HSE06-D3": -0.97, "ωB97M-V": -0.94}, "agreement": "The 5 functionals agree on the sign. They span 0.22 eV, or 24% of r²SCAN+rVV10's value.", "log10_of_the_desorption_rate_per_s": {"about": "Only an estimate, which takes the binding energy for the barrier. Its prefactor of 1e16 per second is assumed, and could be off by two or three powers of ten. Each 0.1 eV of error in the energy is about another, and r²SCAN+rVV10 mostly binds too strongly, so the true rate is probably higher, and may lie outside the range. A reaction may come first.", "150 °C": {"r²SCAN+rVV10": 5, "range_over_the_functionals": [4, 7]}, "300 °C": {"r²SCAN+rVV10": 8, "range_over_the_functionals": [7, 9]}}, "in_r²SCAN+rVV10": {"geometry": {"about": "A bond here is a distance within 0.4 Å of the sum of two covalent radii, or 0.3 Å with H.", "binding": "1 of its C is bonded to 1 Al of the surface; its B is bonded to 1 O of the surface.", "bonds_to_the_surface": {"adsorbate C (which had bonds to 1 B and 3 H) to surface Al (which had bonds to 3 O)": {"ang": [2.13], "bond_index_ICOBI": [0.25]}, "adsorbate B (which had bonds to 3 C) to surface O (which had bonds to 3 Al)": {"ang": [1.67], "bond_index_ICOBI": [0.64]}}, "height_of_its_lowest_B_over_the_outermost_Al_and_O_ang": 1.82, "its_most_changed_bonds_free_and_adsorbed_ang": {"B–C": [[1.567, 1.716], [1.567, 1.616], [1.568, 1.615]], "C–H": [[1.091, 1.119], [1.099, 1.117], [1.094, 1.087], [1.093, 1.088]]}, "angles_free_and_adsorbed_deg": {"at its bonded B": [[119.6, 120.1, 120.3], [106.5, 107.0, 109.3]]}, "largest_move_in_the_slab_but_for_H_ang": {"Al": 0.35}, "shortest_distance_to_its_periodic_images_ang": 8.3}, "parts_of_the_energy_eV": {"straining_the_slab": 0.66, "straining_the_adsorbate": 1.65, "joining_the_two_in_those_shapes": -3.23}, "rVV10's_term_within_the_whole_eV": -0.41, "bader_charges_e": {"net_on_the_adsorbate's_atoms": -0.05, "at_its_closest_bonds_before_and_after": {"adsorbate C (which had bonds to 1 B and 3 H)": [-0.67, -0.77], "surface Al (which had bonds to 3 O)": [2.55, 2.57], "adsorbate B (which had bonds to 3 C)": [2.08, 2.03], "surface O (which had bonds to 3 Al)": [-1.71, -1.69]}}, "dipole_of_the_free_adsorbate_debye": 0.04, "shift_of_the_vacuum_level_on_adsorption_eV": -0.19, "other_relaxed_structures": [{"binding": "Its B is bonded to 1 O of the surface; 1 of its C is bonded to 1 Al of the surface.", "closest_bonds": ["adsorbate B (which had bonds to 3 C) to surface O (which had bonds to 3 Al), 1.65 Å", "adsorbate C (which had bonds to 1 B and 3 H) to surface Al (which had bonds to 3 O), 2.14 Å"], "energy_from_the_same_zero_eV": -0.91}, {"binding": "1 of its C is bonded to 1 Al of the surface.", "closest_bonds": ["adsorbate C (which had bonds to 1 B and 3 H) to surface Al (which had bonds to 3 O), 2.32 Å"], "energy_from_the_same_zero_eV": -0.83}], "structure": {"about": "In Å, from the slab's nearest atom, with z along the outward normal.", "cell_ang": [[12.576, 0.0, 0.0], [-6.288, 10.891, 0.0], [0.0, 0.0, 28.0]], "adsorbate": ["B 0.09 -0.19 1.66", "C 1.55 0.18 2.26", "H 1.48 0.16 3.35", "H 2.00 1.12 1.95", "H 2.30 -0.63 2.09", "C -0.38 -1.62 2.24", "H -0.31 -1.55 3.33", "H -1.41 -1.90 2.01", "H 0.29 -2.42 1.93", "C -1.01 0.98 2.28", "H -0.89 0.74 3.33", "H -2.12 0.90 2.20", "H -0.75 2.03 2.13"], "nearest_atoms_of_the_slab": ["O 0.00 0.00 0.00", "Al -1.62 0.65 0.27", "Al 2.90 -0.94 0.08", "O 2.64 0.69 -0.28", "O -0.94 -2.42 -0.30", "O 1.62 -2.00 -0.24", "O -1.86 2.25 -0.25", "Al -0.68 -4.07 -0.05", "O 0.71 2.63 -0.19", "O -2.84 -0.44 -0.21", "O 0.90 -4.64 -0.21", "Al 1.10 1.12 -1.08", "O 4.46 -1.53 -0.20", "Al -2.47 -1.96 -1.09", "O -3.58 -3.08 -0.21", "Al 2.01 3.72 -0.13", "Al 0.22 -1.51 -1.42", "O 3.58 3.12 -0.22", "O -4.49 1.58 -0.20", "O -0.90 4.68 -0.20", "Al 2.02 -3.54 -1.09", "Al -0.69 3.19 -1.35", "Al 3.81 1.64 -1.38", "O 5.20 1.10 -0.21"]}}, "orbital_levels_from_the_vacuum_eV": {"about": "A thin slab's edges differ from a thick crystal's, and may be those of either face. An empty level within 1.2 eV of the vacuum is left out.", "r²SCAN+rVV10": {"clean_slab_over_the_whole_zone": {"highest_filled": -6.63, "lowest_empty": -1.29}, "free_adsorbate": {"highest_filled": -7.38}, "with_the_adsorbate_on_the_mesh": {"highest_filled": -6.45, "shares_of_those_on_the_adsorbate": [0.05]}}, "HSE06": {"clean_slab_over_the_whole_zone": {"highest_filled": -7.37}, "free_adsorbate": {"highest_filled": -8.11}, "with_the_adsorbate_on_the_mesh": {"highest_filled": -7.2, "shares_of_those_on_the_adsorbate": [0.04]}}}, "runs_below": "They are those on the slab with its adsorbate, and any that ran out of memory. The references' had like inputs, and are left out with their warnings. The first steps were stopped after six on purpose, which the DFT code can call a failure.", "run_times": ["relaxations with a learned potential, and not DFT (153 atoms): 24 s on one shared H100.", "search for poses with the learned potential PET-MAD-S 1.6.0 and D3 (153 atoms): 1,105 s on 16 vCPUs (Intel Xeon).", "r²SCAN+rVV10 first steps from several poses in the DFT code, 3 runs (153 atoms): 152 to 350 s each on 8 vCPUs (AMD EPYC).", "r²SCAN+rVV10 relaxation, 4 runs (153 atoms): 79 to 324 s each on 8 vCPUs (AMD EPYC).", "r²SCAN+rVV10 single point, 3 runs (153 atoms): 103 to 162 s each on 8 vCPUs (AMD EPYC).", "rev-vdW-DF2 and RPBE single points (153 atoms): 40 s on 8 vCPUs (AMD EPYC).", "HSE06 single point (153 atoms): 13 s on one H200.", "ωB97M-V single point (153 atoms): 17 s on one H200."]}